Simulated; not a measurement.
{"property": "XPS core-level shifts at a defect", "host": "wurtzite GaN", "formula": "GaN", "space_group": "P6_3mc", "defect": "B on a site of Ga next to S on a site of N", "symbol": "B_Ga–S_N(+1)", "charge": 1, "series": ["Core-level shifts of B in wurtzite GaN", "Core-level shifts of S in wurtzite GaN", "Core-level shifts of the host's atoms around a guest on a site of Ga next to S on a site of N in wurtzite GaN"], "method": "Every value is calculated by DFT, and not measured, in the plane-wave PAW program VASP 6.6.1. The cell has 156 sites, on a lattice from r²SCAN in our DFT code, with one mean-value k-point, a cutoff of 410 eV, a finer grid for the density than usual and the PAW files B_GW, Ga_d_GW, N and S_GW. The start is the lowest state of this charge in an earlier search of many sites, shapes and spins, in r²SCAN and HSE06. Its relaxation is in the meta-GGA r²SCAN, as a closed shell. That state's bonds, charges and core levels are used to choose at most three atoms, within 5.5 Å of the defect. On that structure, r²SCAN, the screened hybrid HSE06 and the GGA PBEsol give each one's binding energy as the difference of two total energies (ΔSCF), without and with a whole core hole. Its electron leaves the cell, the valence electrons relax, and the atoms and the other core electrons are held. The hole has no spin, and there is no spin–orbit coupling. Such an energy holds a constant of the PAW file, so only its shift is given, from a reference in the same supercell. Our own code aligns each cell with the perfect one by its far atoms' core levels, and takes out the potential of a charged defect's images, as Kumagai and Oba's point charges (Phys. Rev. B 89, 195205) in the crystal's calculated static permittivity. Bader charges are from critic2, with the smooth valence density summed in the whole density's basins, so they can differ from all-electron ones. The warm-ups start from neutral atoms' density, which in a charged cell draws a harmless warning from VASP's mixer (BRMIX).", "definitions": "A positive shift is to a higher binding energy. It's that between two peaks of one sample, with one Fermi level, in the limit of few defects. A defect that moves the Fermi level also moves all the peaks together, which isn't counted. A charged defect's own potential is counted, with no screening by free carriers or by a nearby defect of the other sign. The initial-state part is from the Kohn–Sham core level in the ground state, and the screening part is the rest, which is negative where the electrons screen the hole better than at the reference. The final state is the one that an SCF with a closed shell reached, and there are no satellites, widths or intensities. Few atoms lie beside a dilute defect, so a shift doesn't show that its peak could be seen. A small v is a vacancy.", "lab_check": "This method missed its lab check, whose mark was a mean miss of 25%. On 36 shifts of a host's atom with one or two known bonds changed, r²SCAN's mean miss was 0.63 eV, or 56% of the measured shifts' mean size (59% in HSE06 and 52% in PBEsol). Of the 34 that were measured at 0.3 eV or more, it gave 33 the right sign and 1 almost no shift, but it gave the smaller shift of Si–H in silicon the wrong sign. All are lines of O, C, Si, Ge or As, so no metal's line was checked, and none was measured at a lone defect in a bulk crystal. They are of the same bond at a surface, at an interface or in a film, where its strain, screening and charge differ. Our shift was too large in 13 of the 14 where our defect was charged (mostly O–H), and too small in 15 of the 22 where it was neutral. On 6 shifts between two forms of a guest, mostly in heavily doped or implanted samples, r²SCAN's mean miss was 2.55 eV (89%), with every sign right. Most of that miss is from two shifts in SiO₂ between forms of opposite charge, which it made about 2.5 times too large.", "known_error": "In our tests in r²SCAN, a cell about twice as large moved 35 shifts at 16 charged defects by a mean 0.02 eV (1.5% of their mean size) and at most 0.08, and 12 shifts at 6 neutral ones by a mean 0.04 eV (6%) and at most 0.15, at a deep defect in silicon. A cutoff of 600 eV with harder PAW files for the light elements moved 20 shifts by a mean 0.01 eV (0.7%). Like atoms' core levels in the perfect cells differ by up to 0.04 eV, and mostly by under 0.01, so a shift of under 0.1 eV means little. Searching 61 defects again, with three times the random moves, found a lower state at 7 of their 183 stable charges (4%).", "notes": ["In our test on one pair of gas molecules, the frozen core of this PAW file for B made the B 1s shift 7% larger than all-electron ΔSCF's in PySCF.", "In our tests on a few gas molecules, the frozen core of this PAW file for S made S 2p shifts about 6% larger than all-electron ΔSCF's in PySCF."], "lines": [{"line": "B 1s", "atom": "B1", "which": "the defect's own B", "neighbours_in_r²SCAN": "3 N at 1.59 to 1.60 Å and 1 S at 2.08 Å", "Bader_charge_in_r²SCAN_e": 2.12, "against": "the line of B_Ga(0) in the same crystal", "shift_eV": {"r²SCAN": 0.49, "HSE06": 0.53, "PBEsol": 0.45}, "agreement_between_methods": "The three methods agree on the sign. They span 0.08 eV, or 16% of their mean size.", "parts_in_r²SCAN_eV": {"initial_state": 0.51, "screening": -0.02}, "alignment_and_images_included_in_r²SCAN_eV": 0.4, "reference_sites_in_r²SCAN": [{"neighbours": "4 N at 1.66 to 1.68 Å", "Bader_charge_e": 2.17}]}, {"line": "S 2p", "atom": "S2", "which": "the defect's own S", "neighbours_in_r²SCAN": "1 B at 2.08 Å and 3 Ga at 2.27 to 2.28 Å", "Bader_charge_in_r²SCAN_e": -1.03, "against": "the line of S_N(+1) in the same crystal", "shift_eV": {"r²SCAN": -0.14, "HSE06": -0.14, "PBEsol": -0.11}, "agreement_between_methods": "The three methods agree on the sign. They span 0.03 eV, or 23% of their mean size.", "parts_in_r²SCAN_eV": {"initial_state": -0.06, "screening": -0.08}, "alignment_and_images_included_in_r²SCAN_eV": -0.06, "reference_sites_in_r²SCAN": [{"neighbours": "4 Ga at 2.25 to 2.27 Å", "Bader_charge_e": -1.02}]}, {"line": "N 1s", "atom": "N3", "which": "the N whose bonds the defect changes most, or one of several such, which is on or near a site of its own, 1.6 Å from the nearest part of the defect", "neighbours_in_r²SCAN": "1 B at 1.59 Å and 3 Ga at 1.99 to 2.03 Å", "Bader_charge_in_r²SCAN_e": -1.77, "against": "the line of N in the perfect crystal", "shift_eV": {"r²SCAN": 0.72, "HSE06": 0.73, "PBEsol": 0.7}, "agreement_between_methods": "The three methods agree on the sign. They span 0.03 eV, or 4% of their mean size.", "parts_in_r²SCAN_eV": {"initial_state": 0.71, "screening": 0.01}, "alignment_and_images_included_in_r²SCAN_eV": 0.34, "reference_sites_in_r²SCAN": [{"neighbours": "4 Ga at 1.95 Å", "Bader_charge_e": -1.61}]}], "structure_in_r²SCAN": {"shape": "One B lies 0.33 Å from a 4-fold site of Ga, with 3 N at 1.59 to 1.60 Å and 1 S at 2.08 Å. One S lies on a 4-fold site of N, with 1 B at 2.08 Å, 3 Ga at 2.27 to 2.28 Å and 3 N at 2.85 to 2.88 Å. Those two atoms are 2.08 Å apart.", "largest_force_eV_per_Å": 0.02, "triplet_above_the_closed_shell_at_this_structure_and_k_point_eV": 3.15, "nearest_and_most_shifted_atoms": {"columns": "atom, x, y and z (Å from the defect's middle), Bader charge (e), and initial-state shift (eV; B 1s, Ga 2p, N 1s and S 2p) from its own site in the perfect crystal, or for one of the defect's own atoms from its reference", "rows": ["B1 0.000 -0.979 0.357 +2.12 +0.51", "S2 0.000 0.979 -0.356 -1.03 -0.06", "N3 1.350 -1.534 -0.272 -1.77 +0.71", "N4 -1.351 -1.533 -0.272 -1.77 +0.71", "N5 0.001 -0.752 1.944 -1.76 +0.67", "Ga6 -1.786 2.200 0.324 +1.55 +0.77", "Ga7 1.784 2.205 0.322 +1.55 +0.77", "Ga8 -0.004 1.178 -2.625 +1.56 +0.74", "Ga9 -1.558 -3.433 0.264 +1.61 +0.35", "Ga10 1.565 -3.436 0.263 +1.61 +0.36", "Ga11 1.579 -1.602 2.794 +1.61 +0.37", "Ga12 -1.579 -1.599 2.798 +1.61 +0.37", "Ga13 -0.001 1.125 2.746 +1.62 +0.65", "Ga14 3.097 -0.657 0.265 +1.61 +0.51", "Ga15 -3.097 -0.656 0.268 +1.61 +0.52", "Ga16 1.533 -1.570 -2.291 +1.61 +0.49"]}, "references": {"B_Ga(0)": "One B lies on a 4-fold site of Ga, with 4 N at 1.66 to 1.68 Å.", "S_N(+1)": "One S lies on a 4-fold site of N, with 4 Ga at 2.25 to 2.27 Å."}, "primitive_cell_Å": ["3.1839 0.0000 0.0000", "-1.5920 2.7574 0.0000", "0.0000 0.0000 5.1846"], "supercell_matrix": [[3, -1, 1], [-2, -3, 2], [1, -2, -2]], "nearest_image_Å": 12.6}, "run_times": ["r²SCAN relaxation in VASP, with core levels and a triplet's single point, 3 runs (156 atoms): 773 to 1,645 s each on 16 vCPUs (AMD EPYC).", "r²SCAN relaxation of the perfect cell in VASP, with core levels (156 atoms): 701 s on 16 vCPUs (AMD EPYC).", "r²SCAN single point in VASP, and its Bader charges in critic2, 4 runs (156 atoms): 447 to 627 s each on 16 vCPUs (AMD EPYC, Intel Xeon).", "r²SCAN single points without a core hole and with each, in VASP, from a semilocal warm-up, 4 runs (156 atoms): 958 to 1,551 s each on 16 vCPUs (AMD EPYC).", "HSE06 single point without a core hole, in VASP, from a semilocal warm-up, 4 runs (156 atoms): 2,788 to 3,531 s each on 16 vCPUs (AMD EPYC, Intel Xeon).", "HSE06 single point with a core hole, in VASP, from a semilocal warm-up, 6 runs (156 atoms): 1,786 to 2,748 s each on 16 vCPUs (AMD EPYC, Intel Xeon).", "PBEsol single points without a core hole and with each, in VASP, from a semilocal warm-up, 4 runs (156 atoms): 486 to 893 s each on 16 vCPUs (AMD EPYC).", "PBEsol single point without a core hole, in VASP, from a semilocal warm-up (156 atoms): 181 s on 16 vCPUs (Intel Xeon)."]}